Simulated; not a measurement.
{"formula": "PbO", "space_group": "Cmcm", "property": "relaxed structure and formation energy", "method": {"name": "r²SCAN+rVV10", "program": "dft", "known_error": "On layered crystals in our tests, it missed measured formation enthalpies by 0.08 eV per atom and volumes by 1.9% on average. Its competing phases and elements may have used any of our builds. Put on one zero, their energies agreed within 0.13 meV per atom in nine of ten, but about one magnetic run in fifty ended in another state."}, "notes": ["A learned potential took the relaxation's first steps, and DFT finished it. No distortion of lower symmetry was looked for, except any that an order of spins or orbitals brings, so the crystal may be unstable against one.", "The values with spin–orbit coupling rest on a further run, with no atom moved. All the others leave it out. In our tests on four compounds of Pb, formation energies lay 0.12 eV per atom below measured enthalpies on average without the coupling, and 0.03 below with it.", "The hull is built from a list of measured and predicted phases of these elements, in the same method. Most of those were relaxed by a learned potential and then loosely by DFT, which in a few left the potential's cell as it was.", "Without spin–orbit coupling, which lowers free atoms of Tl, Pb, Bi and Po, the cohesive energy is too high.", "The formation energy is relative to fcc Pb and O₂ molecules.", "The gap in r²SCAN+rVV10 is typically 20 to 30% too narrow, by our tests.", "With spin–orbit coupling a gap in r²SCAN+rVV10 is usually too narrow, so it needn't be nearer the real one than the gap without."], "caution": "Some of these results are doubtful; see the notes after them.", "values": {"formation_energy_eV_per_atom": -1.219, "energy_above_hull_meV_per_atom": 53, "cohesive_energy_eV_per_atom": 4.19, "band_gap_eV": 1.65, "gap_is_direct": false, "least_direct_gap_eV": 1.88, "density_g_per_cm3": 9.7, "volume_Å3_per_atom": 19.11, "magnetic_order": "none", "formation_energy_with_spin_orbit_eV_per_atom": -1.095, "band_gap_with_spin_orbit_eV": 1.53, "least_direct_gap_with_spin_orbit_eV": 1.8, "dimensions_of_bonding": 2, "is_polar": false, "nearest_neighbours_Å": {"Pb–O": 2.22}, "neighbours": {"Pb": "5 O (1 at 2.22 and 4 at 2.52 Å)", "O": "5 Pb (1 at 2.22 and 4 at 2.52 Å)"}, "shortest_distances_of_other_pairs_Å": {"Pb–Pb": 3.47}, "lowest_mixture_of_other_formulas": [{"formula": "Pb5O6", "space_group": "P2_1/c", "share_of_atoms": 0.917, "formation_energy_eV_per_atom": -1.172, "structure_is_by_analogy": true}, {"formula": "Pb", "share_of_atoms": 0.083}], "energy_above_that_mixture_meV_per_atom": -145}, "measured": ["Measured on PbO (phase not stated): band gap 2.8 eV.", "Measured on PbO (phase not stated): band gap 2.76 eV.", "Measured on PbO (tetragonal alpha-PbO, P4/nmm): band gap 1.9 eV (optical measurement).", "Measured on PbO (phase not stated): cohesive energy 661.5 kJ/mol (standard enthalpy of atomisation at 298 K).", "Measured on PbO (phase not stated): cohesive energy 662 kJ/mol, or 3.43 eV per atom (heats of formation).", "Measured on PbO (phase not stated): cohesive energy 661.5 kJ/mol (298.15 K, atomisation enthalpy at 298 K).", "Measured on PbO (phase not stated): density 9.5 g/cm³ (given as relative density).", "Measured on PbO (litharge, P4/nmm): density 9.14 g/cm³.", "Measured on PbO (litharge, P4/nmm): density 9.14 g/cm³ (printed as specific gravity).", "Measured on PbO (α, red, tetragonal, P4/nmm): formation enthalpy -218.99 kJ/mol (298.15 K).", "Measured on PbO (α, tetragonal, P4/nmm): formation enthalpy -219 kJ/mol.", "Measured on PbO (β (yellow)): formation enthalpy -51.94 kcal/mol (298 K).", "Measured on PbO (P4/nmm): smallest direct gap 2.84 eV (300 K, optical absorption).", "Measured on PbO (P4/nmm): volume 19.83 Å³/atom (295 K, diffraction).", "Measured on PbO (P4/nmm): volume 19.88 Å³/atom (300 K, diffraction).", "Measured on PbO (P4/nmm): volume 19.64 Å³/atom (diffraction)."], "structure": {"cell": {"a": 3.471, "b": 12.591, "c": 3.497}, "sites": [["Pb", "4c", 0, 0.14, 0.25], ["O", "4c", 0, 0.3162, 0.25]], "relaxed_in": "r²SCAN+rVV10", "before_relaxation": {"source": "a calculated one from the Open Quantum Materials Database", "space_group": "Cmcm", "cell": {"a": 3.51, "b": 12.278, "c": 3.531}, "sites": [["Pb", "4c", 0, 0.1372, 0.25], ["O", "4c", 0, 0.321, 0.25]]}}, "notes_on_the_results": {"notes": ["In a separate calculation of its elastic constants at 0 K, a strain lowered the structure's energy, so it came out mechanically unstable. These values are for it undistorted.", "Through its 5 O, Pb shares edges with 8 Pb, and corners with 4 Pb (Pb–O–Pb 155°).", "The strongest bonds, judged by their lengths, form layers, and the shortest contact between those is Pb–Pb at 3.94 Å.", "The crystal lies 53 meV per atom above another structure of this formula, a measured one (COD 9012701) in space group P4/nmm. That structure has a formation energy of −1.271 eV per atom and 19.9 Å³ per atom, and is listed with 4 atoms in its primitive cell. On its own mesh of k-points, that structure's gap is 1.6 eV in r²SCAN+rVV10.", "No moments survive from a start with parallel spins.", "The band gap is indirect, from a point near k = (0.44, 0.9, 0) to a point near k = (0.43, 0, 0). At their nearest, the two edges' k-points lie 0.24 Å⁻¹ apart. The least direct gap lies at a point near k = (0.47, 0.01, 0). Here k is in the reciprocal axes of the conventional cell."]}, "run_times": {"relaxation_and_ground_state": ["The learned potential PET-MAD, first guess at the structure, which DFT may not use (4 atoms): 12 s on 4 vCPUs (AMD EPYC).", "r²SCAN+rVV10 single point, 2 runs (4 atoms): 4 s (72 k-points) and 7 s (160 k-points, spin-polarised) on 4 vCPUs (AMD EPYC).", "r²SCAN+rVV10 relaxation, 2 runs (4 atoms): 10 s (160 k-points, 7 steps) and 15 s (540 k-points, 5 steps) on 4 vCPUs (AMD EPYC).", "r²SCAN+rVV10 single point with band energies, 4 runs (4 atoms, 160 k-points): from 5 s (bands at 7 k-points) to 7 s (bands at 149 k-points) on 4 vCPUs (AMD EPYC), summing to 24 s.", "r²SCAN+rVV10+SOC single point with band energies (4 atoms, 72 k-points, bands at 13 k-points): 6 s on 4 vCPUs (AMD EPYC).", "r²SCAN+rVV10+SOC single point with band energies (4 atoms, 72 k-points, with a search for the band edges over many further k-points): 6 s on 16 vCPUs (AMD EPYC).", "Together these used 6.8 vCPU-minutes."]}}